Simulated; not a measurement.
{"material": "amorphous SiO₂/largely crystalline HfO₂ with an oxide layer of 75% Yb and 25% Be", "family": "dipole layers between amorphous silica and largely crystalline hafnia", "design": {"dopant": "Be", "codopant": "Yb", "share": 75}, "added_cations_1e14_per_cm2": {"Be": 1.81, "Yb": 5.44}, "method": "Learned potentials made this structure. NEP89 quenched the two films, and PET-MAD relaxed them, and then, with every mass set to 25 u, melted the middle of the stack at 5000 K, held it at 3200 K for 4.5 ps, cooled it to 1400 K in 9 ps and then to 100 K, and relaxed it. r²SCAN in VASP at 420 eV (PAW, Γ point, dipole correction) then relaxed it for up to 12 steps, towards 0.12 eV/Å. Atoms tagged 0 stayed where the potentials put them, and those tagged 2 moved as one body. A threshold shift is the vacuum step of a blank, which is the same stack with a layer of HfO₂, less this stack's. The learned potential is poor for open 4f shells, so it melted Lu in place of Yb, and only the DFT relaxation tells the two apart. There Yb is trivalent, with its 4f electrons held in the core, so their levels are left out of the gap. Our DFT code has no PAW file of Eu, Gd or Yb with 4f in the core, so VASP calculated these cells. The undoped ones are our DFT code's.", "check_against_measurements": "This method missed its check: for six elements, differences between mean shifts were 0.32 V off, where 0.25 was allowed and predicting no change gives 0.44. That supports a large change's direction, and not its size. The other quantities are unchecked. No measured shift was compared for Be. No measured shift was compared for Yb.", "limits": "There is no silicon channel, gate metal or fixed charge, and the layer was put at the interface by hand. The potentials have no explicit long-range electrostatics. PET-MAD's energies favour large dipoles more than r²SCAN's do, so it probably exaggerates differences between layers. The slab's free faces can set its gap. The melt's height is fixed by an assumed volume for each oxide, which the added thickness mostly repeats.", "note": "This is one small glass. Its step scatters from glass to glass by 0.6 to 1.2 V, depending on the layer, so only the mean of many is a prediction. A state's shares are of its weight inside VASP's PAW spheres, and another division would give other shares.", "zero_of_the_shifts": "The blank only adds HfO₂ to HfO₂, which should shift nothing, yet its vacuum step lies 0.26 ± 0.05 V from that of the stack with no layer, for an unknown cause. So the zero of these shifts is unsure by about that much, and those from the blank were mostly more negative than the measured ones.", "threshold_shift_of_all_cells_V": {"mean": -0.31, "standard_error": 0.082, "cells": 125, "mean_from_the_stack_with_no_layer": -0.051}, "r2SCAN": {"vacuum_step_hafnia_less_silica_eV": -0.138, "slab_gap_eV": 3.129, "highest_filled_state_shares": {"Si": 0.0, "O": 0.91, "Hf": 0.05, "Be": 0.0, "Yb": 0.04}, "lowest_empty_state_shares": {"Si": 0.28, "O": 0.63, "Hf": 0.0, "Be": 0.0, "Yb": 0.09}, "threshold_shift_V": -1.255, "largest_force_left_eV_per_angstrom": 0.439, "dopants": {"Be": {"effective_coordination_number": 2.94, "oxygen_bond_angstrom": 1.552, "share_of_its_oxygens_on_Si": 0.0, "share_of_its_oxygens_on_Hf": 0.83}, "Yb": {"effective_coordination_number": 4.84, "oxygen_bond_angstrom": 2.173, "share_of_its_oxygens_on_Si": 0.36, "share_of_its_oxygens_on_Hf": 0.75}}, "Si_O_Si_bridges": 41, "oxygens_on_one_Si": 13, "O_O_bonds": 0}, "structure_from_the_learned_potentials": {"cell_angstrom": [10.5, 10.5, 29.0], "elements": "Si O O O O O O O O O Si Si O Si O O O O O Si O O Si Si Si O O Si O O O O O Si Si Si Si O O O Si O Si O O Si O Si O O O O O O O Si Si O O Si O Si Si O O Si O O O O O Si Hf Hf O Hf Hf O O O Hf O Hf O O O O O O O O O O O Hf Hf O O O O O O O O O O O Hf O O O Hf O Hf Hf O Hf O O Hf O Hf Hf O O Hf O O Hf O O Hf Hf O Hf O O O Hf O Hf O O Hf Be O O Yb O O Be Yb O O Yb Yb O O Yb Yb O O O", "tags": "0100100000001111101000011001101000111101010101101010101100100110000111101112121222122222222111221122211212211212121112121222111221112121111212211111111111111111111", "positions_angstrom": [[1.001, 0.464, 6.389], [0.805, 9.346, 10.227], [0.733, 9.462, 5.762], [10.414, 1.648, 6.047], [1.505, 2.058, 12.126], [9.079, 9.995, 8.726], [3.467, 5.588, 7.601], [7.79, 6.24, 5.401], [2.524, 7.428, 5.776], [0.857, 7.606, 7.714], [3.625, 1.691, 6.852], [9.263, 5.832, 5.983], [9.353, 2.202, 12.355], [7.155, 0.853, 14.505], [8.459, 9.435, 17.959], [0.564, 7.629, 12.22], [7.23, 6.613, 11.603], [1.061, 4.887, 7.95], [2.536, 9.351, 12.431], [0.24, 6.236, 8.343], [2.949, 3.075, 7.339], [9.174, 3.035, 8.08], [0.988, 7.881, 6.111], [8.02, 5.251, 11.412], [3.054, 5.085, 11.282], [4.939, 6.402, 5.452], [7.831, 2.153, 6.022], [0.122, 1.43, 11.727], [9.504, 5.437, 11.975], [4.55, 7.909, 7.533], [6.873, 1.583, 12.974], [6.599, 3.22, 8.08], [0.977, 0.293, 7.994], [2.572, 4.368, 8.213], [7.779, 2.478, 11.994], [0.064, 10.417, 9.264], [0.334, 6.179, 11.497], [7.386, 9.083, 10.581], [10.41, 6.859, 5.391], [7.156, 9.779, 14.196], [3.802, 6.824, 6.568], [7.67, 2.331, 10.333], [9.294, 2.764, 6.457], [8.037, 4.809, 9.82], [5.089, 1.95, 6.185], [6.382, 7.901, 11.148], [2.974, 4.307, 9.787], [7.906, 3.385, 9.057], [1.491, 5.102, 11.779], [3.947, 0.714, 8.086], [7.356, 4.034, 12.257], [9.305, 6.053, 7.608], [10.398, 1.261, 10.143], [6.349, 5.993, 7.562], [3.984, 4.092, 12.185], [7.088, 8.465, 17.835], [7.565, 9.588, 9.056], [6.233, 4.165, 5.626], [0.168, 6.458, 9.909], [6.339, 5.727, 5.956], [6.504, 0.295, 8.831], [5.051, 0.746, 9.231], [1.078, 9.144, 11.84], [2.498, 0.951, 5.941], [7.126, 8.416, 8.037], [6.422, 2.822, 6.493], [9.533, 4.225, 5.731], [3.528, 6.585, 11.473], [5.562, 7.392, 9.834], [5.979, 1.158, 15.58], [4.661, 1.086, 10.664], [5.906, 7.376, 8.268], [1.934, 0.571, 19.486], [3.499, 8.883, 17.513], [1.767, 1.224, 15.394], [8.782, 6.999, 23.18], [5.25, 0.43, 19.362], [1.778, 8.253, 21.596], [3.492, 7.258, 19.007], [1.781, 0.279, 21.791], [3.531, 9.666, 22.08], [5.281, 8.254, 21.598], [8.584, 0.515, 19.278], [0.034, 5.849, 23.604], [3.531, 3.042, 23.551], [8.781, 5.527, 21.794], [0.031, 8.289, 23.553], [5.279, 3.003, 21.595], [7.027, 3.041, 23.55], [7.03, 8.292, 23.556], [3.532, 0.602, 23.604], [1.517, 2.322, 18.578], [7.26, 7.214, 18.898], [3.298, 2.958, 16.532], [3.531, 4.414, 22.08], [0.031, 9.664, 22.082], [2.16, 7.48, 16.784], [3.414, 4.852, 20.038], [0.032, 3.041, 23.549], [7.03, 0.602, 23.609], [1.781, 3.004, 21.595], [4.131, 2.354, 14.114], [6.998, 10.043, 20.073], [3.532, 5.852, 23.607], [10.486, 10.491, 19.927], [8.78, 8.254, 21.598], [5.283, 0.278, 21.79], [1.59, 5.656, 16.081], [5.598, 9.109, 18.129], [5.28, 5.528, 21.791], [0.004, 4.667, 19.94], [7.03, 9.664, 22.084], [1.862, 5.003, 18.046], [1.782, 6.999, 23.178], [3.965, 0.971, 15.686], [9.225, 2.057, 18.158], [6.851, 7.839, 14.39], [8.78, 0.277, 21.795], [10.406, 6.598, 15.834], [5.282, 1.749, 23.178], [1.686, 9.762, 17.96], [8.781, 1.75, 23.18], [5.28, 6.999, 23.18], [7.029, 5.853, 23.604], [3.977, 0.494, 17.651], [4.703, 4.443, 14.374], [3.845, 9.405, 15.547], [0.032, 0.602, 23.605], [1.782, 1.751, 23.178], [0.057, 7.114, 19.072], [6.108, 4.05, 15.594], [1.864, 6.298, 19.637], [7.03, 4.415, 22.08], [7.117, 4.871, 20.04], [0.032, 4.415, 22.079], [2.958, 5.496, 14.675], [3.502, 9.812, 19.957], [8.583, 7.257, 13.976], [8.764, 5.905, 19.528], [1.784, 5.529, 21.788], [10.471, 3.57, 18.123], [3.527, 8.293, 23.55], [8.78, 3.003, 21.596], [3.439, 3.415, 18.53], [9.751, 7.612, 14.842], [10.222, 9.052, 15.297], [0.094, 10.395, 12.47], [5.326, 6.031, 19.551], [3.765, 1.872, 19.74], [7.021, 7.826, 16.365], [1.838, 2.609, 16.051], [10.411, 0.473, 14.677], [5.204, 4.342, 18.2], [5.576, 8.432, 12.417], [0.172, 8.398, 17.285], [3.536, 2.022, 12.22], [8.585, 1.366, 15.052], [8.758, 4.758, 17.897], [6.984, 3.401, 17.395], [3.738, 7.674, 13.228], [6.699, 1.626, 18.641], [0.708, 3.687, 16.198], [5.362, 6.392, 14.072]]}, "structure_after_r2SCAN": {"cell_angstrom": [10.5, 10.5, 29.0], "elements": "Si O O O O O O O O O Si Si O Si O O O O O Si O O Si Si Si O O Si O O O O O Si Si Si Si O O O Si O Si O O Si O Si O O O O O O O Si Si O O Si O Si Si O O Si O O O O O Si Hf Hf O Hf Hf O O O Hf O Hf O O O O O O O O O O O Hf Hf O O O O O O O O O O O Hf O O O Hf O Hf Hf O Hf O O Hf O Hf Hf O O Hf O O Hf O O Hf Hf O Hf O O O Hf O Hf O O Hf Be O O Yb O O Be Yb O O Yb Yb O O Yb Yb O O O", "tags": "0100100000001111101000011001101000111101010101101010101100100110000111101112121222122222222111221122211212211212121112121222111221112121111212211111111111111111111", "positions_angstrom": [[1.001, 0.464, 6.389], [0.804, 9.346, 10.222], [0.733, 9.462, 5.762], [10.414, 1.648, 6.047], [1.468, 2.096, 12.028], [9.079, 9.995, 8.726], [3.467, 5.588, 7.601], [7.79, 6.24, 5.401], [2.524, 7.428, 5.776], [0.857, 7.606, 7.714], [3.625, 1.691, 6.852], [9.263, 5.832, 5.983], [9.313, 2.155, 12.382], [7.016, 0.636, 14.249], [8.289, 9.408, 17.706], [0.468, 7.633, 12.207], [7.137, 6.564, 11.585], [1.061, 4.887, 7.95], [2.458, 9.328, 12.488], [0.24, 6.236, 8.343], [2.949, 3.075, 7.339], [9.174, 3.035, 8.08], [0.988, 7.881, 6.111], [7.966, 5.219, 11.411], [2.999, 5.147, 11.271], [4.939, 6.402, 5.452], [7.831, 2.153, 6.022], [0.09, 1.433, 11.696], [9.457, 5.41, 11.937], [4.55, 7.909, 7.533], [6.783, 1.448, 12.764], [6.599, 3.22, 8.08], [0.977, 0.293, 7.994], [2.572, 4.368, 8.213], [7.747, 2.428, 11.951], [0.061, 10.417, 9.264], [0.276, 6.181, 11.483], [7.337, 9.049, 10.569], [10.41, 6.859, 5.391], [7.382, 9.61, 13.876], [3.802, 6.824, 6.568], [7.701, 2.306, 10.291], [9.294, 2.764, 6.457], [7.997, 4.813, 9.805], [5.089, 1.95, 6.185], [6.314, 7.879, 11.144], [2.985, 4.285, 9.793], [7.906, 3.385, 9.057], [1.426, 5.087, 11.721], [3.947, 0.714, 8.086], [7.323, 3.974, 12.219], [9.305, 6.053, 7.608], [10.35, 1.268, 10.115], [6.349, 5.993, 7.562], [3.92, 4.196, 12.231], [6.908, 8.453, 17.603], [7.565, 9.588, 9.056], [6.233, 4.165, 5.626], [0.126, 6.475, 9.897], [6.339, 5.727, 5.956], [6.504, 0.295, 8.831], [5.023, 0.619, 9.24], [1.028, 9.139, 11.85], [2.498, 0.951, 5.941], [7.126, 8.416, 8.037], [6.422, 2.822, 6.493], [9.533, 4.225, 5.731], [3.407, 6.664, 11.398], [5.515, 7.386, 9.815], [5.645, 0.648, 15.091], [4.583, 0.875, 10.67], [5.906, 7.376, 8.268], [1.742, 0.62, 19.107], [3.287, 8.79, 17.405], [1.624, 1.273, 15.175], [8.587, 6.837, 22.745], [5.073, 0.455, 18.985], [1.583, 8.091, 21.161], [3.43, 7.214, 18.828], [1.586, 0.116, 21.355], [3.336, 9.503, 21.644], [5.085, 8.091, 21.163], [8.394, 0.518, 18.999], [-0.161, 5.687, 23.168], [3.336, 2.88, 23.116], [8.586, 5.364, 21.359], [-0.164, 8.127, 23.117], [5.084, 2.84, 21.159], [6.832, 2.879, 23.115], [6.835, 8.129, 23.12], [3.337, 0.44, 23.169], [1.374, 2.278, 18.046], [7.087, 7.174, 18.642], [3.061, 3.485, 16.005], [3.336, 4.252, 21.644], [-0.164, 9.502, 21.647], [1.896, 7.334, 16.922], [3.228, 4.772, 19.638], [-0.164, 2.878, 23.114], [6.835, 0.44, 23.174], [1.586, 2.842, 21.159], [3.928, 2.244, 13.94], [6.793, 10.018, 19.69], [3.336, 5.689, 23.172], [10.302, 10.46, 19.524], [8.585, 8.091, 21.163], [5.088, 0.116, 21.355], [1.368, 5.648, 15.836], [5.403, 9.098, 17.841], [5.085, 5.366, 21.356], [-0.233, 4.522, 19.561], [6.835, 9.502, 21.649], [1.612, 4.913, 17.768], [1.587, 6.836, 22.743], [3.69, 0.609, 15.288], [9.038, 2.042, 17.866], [6.768, 7.701, 14.182], [8.585, 0.115, 21.36], [10.233, 6.646, 15.731], [5.086, 1.587, 22.743], [1.511, 9.786, 17.626], [8.586, 1.587, 22.744], [5.085, 6.837, 22.745], [6.834, 5.69, 23.169], [3.818, 0.504, 17.224], [4.391, 4.318, 14.459], [3.543, 9.088, 15.34], [-0.164, 0.439, 23.17], [1.587, 1.588, 22.742], [-0.164, 7.044, 18.862], [5.985, 3.748, 15.316], [1.719, 6.28, 19.252], [6.834, 4.253, 21.644], [6.95, 4.702, 19.594], [-0.163, 4.252, 21.644], [2.662, 5.833, 14.374], [3.301, 9.792, 19.501], [8.492, 7.054, 13.864], [8.606, 5.84, 19.184], [1.588, 5.366, 21.353], [10.282, 3.536, 17.737], [3.332, 8.13, 23.114], [8.585, 2.841, 21.161], [3.229, 3.457, 18.095], [9.59, 7.612, 14.7], [10.055, 9.059, 15.138], [0.038, 10.402, 12.423], [5.184, 5.963, 19.215], [3.559, 1.871, 19.287], [6.871, 7.823, 16.137], [1.684, 2.741, 15.603], [10.158, 0.514, 14.595], [4.988, 4.368, 17.787], [5.492, 8.331, 12.426], [-0.055, 8.413, 17.139], [3.49, 2.14, 11.994], [8.276, 1.353, 14.984], [8.641, 4.782, 17.503], [6.862, 3.427, 17.189], [3.595, 7.581, 13.334], [6.516, 1.603, 18.297], [0.462, 3.716, 15.797], [5.217, 6.275, 14.14]]}, "run_times": ["melt and quench of 2 cells with the learned potential PET-MAD, 64 runs (163 atoms): 3,358 to 9,322 s each on 4 vCPUs (AMD EPYC).", "r²SCAN relaxation in VASP, 128 runs (163 atoms): 1,114 to 22,033 s each on 16 vCPUs (AMD EPYC, Intel Xeon).", "HSE06 single point in VASP, 4 runs (163 atoms): 1,211 to 2,397 s each on 16 vCPUs (AMD EPYC, Intel Xeon)."]}